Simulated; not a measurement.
{"formula": "TbCr3(BO3)4", "space_group": "R32", "property": "band gap", "method": {"name": "HSE06, without phonons or spin–orbit coupling", "program": "our DFT code", "known_error": "In our tests on 44 magnetic insulators of 3d metals, HSE06 missed the measured gap, mostly an edge of absorption, by 0.7 eV on average, and was usually too wide."}, "notes": ["The least direct gap is taken within one spin.", "HSE06's band edges were sought on its k-mesh, at points where the ground state's bands lie at or near their edges, and where its own levels pointed to a narrower gap. So a place that symmetry doesn't fix is usually taken from those bands, and is only rough.", "Real 4f levels can lie within the gap, and absorb light below it.", "Excitations within a partly filled d shell can absorb light far below this gap.", "Coordinates of k are in the reciprocal axes of the conventional cell.", "The remaining notes are on the crystal's structure and ground state.", "Tb is calculated as trivalent, with its 4f electrons held in the core, so their moment and levels are left out. Its PAW file is pslibrary's, regenerated with an added f projector that was set by agreement with VASP.", "r²SCAN+U can choose the wrong magnetic order, or give one to a crystal that really has none."], "values": {"band_gap_eV": 4.81, "gap_type": "indirect", "valence_top_at": "near k = (0, 0, 0.86)", "conduction_bottom_at": "Γ", "least_direct_gap_eV": 4.89, "least_direct_gap_at": "Γ", "sizes_of_the_largest_moments_within_atomic_spheres_μB": {"Cr": 2.46}}, "structure": {"cell": {"a": 9.48, "c": 7.487}, "sites": [["Tb", "3a", 0, 0, 0], ["Cr", "9d", 0.5548, 0, 0], ["B", "3b", 0, 0, 0.5], ["B", "9e", 0.4439, 0, 0.5], ["O", "9e", 0.5894, 0, 0.5], ["O", "9e", 0.8549, 0, 0.5], ["O", "18f", 0.0284, 0.2138, 0.1818]], "relaxed_in": "r²SCAN+U (U = 1 eV on Cr)", "starting_structure": "a calculated one from the Alexandria database"}, "ground_state": {"method": "r²SCAN+U", "program": "our DFT code", "energy_above_hull_meV_per_atom": 12, "band_gap_eV": 3.21, "magnetic_order_without_4f_moments": "ferromagnetic"}, "notes_on_the_results": {"notes": ["Both edges belong to the majority spin.", "The remaining notes are on the crystal's structure and ground state.", "Tb's filled 4f level can really lie above the anions' bands, and narrow the gap greatly. Tb₂O₃'s measured optical gap is 3.8 eV (quoted by Gillen et al., arXiv:1208.0503), while in our test HSE06 gave 5.1 with Tb's 4f shell frozen."]}, "run_times": {"this_property": ["Our DFT code, HSE06 single point with band energies (20 atoms, 3×3×3 k-mesh, bands at 7 k-points, spin-polarised): 93 s on 16 vCPUs (AMD EPYC)."]}}